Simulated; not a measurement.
{"formula": "AlN", "space_group": "P6_3mc", "property": "point defect", "of": {"defect": "Na on Al's site"}, "method": {"name": "r²SCAN supercell at one k-point, searched from several starting structures in PBEsol, corrected for its size, and set against HSE06's band edges, with the energies of the states that are stable or nearly so from a larger supercell of 156 atoms", "program": "VASP 6.6.1, with our DFT code for the band edges and the permittivity, and pydefect 0.10.1 for the correction", "known_error": "This sort of defect wasn't checked systematically, but donors' levels deeper than 0.1 eV were 0.4 eV from measured ones on average, and anion vacancies' 0.6 eV, and localised holes were up to 0.8 eV too deep; formation energies were 0.5 eV off for Schottky and Frenkel pairs, nearly all in halides, and a like calculation of neutral oxygen vacancies was 0.8 eV off; those tests had no larger supercell."}, "notes": ["Charges from +2 to −2 were calculated, in a supercell of 64 atoms whose images lie 9.6 Å apart. There, at one mean-value k-point, away from Γ, VASP relaxed 22 defect structures with PBEsol, and then, with r²SCAN, the best at each charge that the defect held. A relaxation stops, often at its first step in the second functional, once it is predicted to gain under 4 meV more in the first or 8 meV in the second, and that gain is counted. One that runs out of steps may have up to 50 meV left. The size correction (after Kumagai and Oba) uses a static permittivity of 7.7 to 9.1 by axis.", "The remaining notes are on the crystal's structure and ground state.", "The gap in r²SCAN is typically 20 to 30% too narrow, by our tests."], "caution": "Some of these results are doubtful; see the notes after them.", "values": {"host_band_gap_eV": 5.6, "stable_charges": [0, -1, -2], "further_charges_may_be_stable": true, "transition_levels": [{"charges": "0/-1", "above_valence_band_eV": null, "below_conduction_band_eV": null}, {"charges": "-1/-2", "above_valence_band_eV": 2.27, "below_conduction_band_eV": 3.33, "kind": "hole localised at the defect"}], "formation_energy_with_fermi_level_at_valence_band_top_eV": {"0": null, "-1": 6.72, "-2": 8.99}, "formation_energy_with_fermi_level_in_mid_gap_eV": 3.39, "growth_for_these_energies": {"favours_the_defect": "most", "chemical_potentials_from_elements_at_0_K_eV": {"Na": 0.0, "Al": -2.23}, "in_equilibrium_with": ["N₂ gas at 1000 K and 1 bar", "elemental Na"]}, "unpaired_electrons": {"-1": 1, "-2": 0}, "capture_of_a_carrier": {"charge_before": -1, "captures": "electron", "zero_phonon_line_eV": 3.33, "relaxation_energy_eV": 0.71, "mean_phonon_energy_meV": 80, "huang_rhys_factor": 8.8, "classical_barrier_to_nonradiative_capture_eV": 2.44, "emission_peak_if_radiative_eV": 2.63, "emission_width_at_300_K_eV": 0.59}}, "structure": {"cell": {"a": 3.107, "c": 4.979}, "sites": [["Al", "2b", "1/3", "2/3", 0], ["N", "2b", "1/3", "2/3", 0.3816]], "relaxed_in": "r²SCAN", "starting_structure": "a measured one from the Crystallography Open Database"}, "ground_state": {"method": "r²SCAN", "program": "our DFT code", "energy_above_hull_meV_per_atom": 0, "magnetic_order": "none"}, "notes_on_the_results": {"notes": ["Aligned by the mean electrostatic potential, HSE06's valence-band top lies 0.67 eV below r²SCAN's, and its conduction-band bottom 0.02 eV above r²SCAN's, whose gap is 4.91 eV with the supercell's settings. Unless it is said below, a deep level stays put while those edges move, so its depth changes by that edge's shift.", "With r²SCAN, VASP also relaxed the states that are stable or nearly so in a larger supercell, of 156 atoms whose images lie 12.3 Å apart, and corrected them likewise. That changed their energies by +0.01 eV at −1, +0.04 eV at −1 with the hole trapped and −0.01 eV at −2. The results include those changes, while the structures, the relaxation that follows a capture and any other state's energy are the first cell's. Counting from the valence-band top, the first cell alone gave (0/−1) not settled; (−1/−2) at 2.31 eV.", "The level (0/−1) isn't given: a further hole may well be held like the one before it, but this method can't show how deeply. At the level (−1/−2) the hole is localised on a single N (one with 3 Al and 1 Na neighbours). Its energy is taken from the orbital that it empties, in the distorted cell with that orbital filled, since r²SCAN would spread it out, and moves with the valence-band top from r²SCAN to HSE06. It isn't known whether the defect can turn positive.", "At a charge of −2, it has 4 N at 2.15 to 2.19 Å, where Al had 4 N at 1.89 Å. At a charge of −1 the defect has the localised hole. 70% of its orbital is on one N. The N's 3 bonds to Al, of 1.81 Å, lengthen by 0.07 Å, and its bond to Na, of 2.15 Å, lengthens by 0.03 Å.", "At a charge of −1 the defect can capture an electron from the conduction-band bottom, which frees 3.33 eV. The atoms then move, by 1.0 amu^½ Å in mass-weighted distance, and give 0.71 eV to phonons, so the emission peaks at 2.63 eV. Of that relaxation, 0.26 eV is the correction for the cell's size, mostly for the ions' polarisation beyond it. The motion and its forces are only those within the cell. By the forces that set off that motion, the phonons' mean energy is 80 meV, and so the Huang–Rhys factor is 8.8. That makes the band 0.56 eV wide at half its height in the cold, and 0.59 eV at 300 K. The two states' parabolas cross 2.4 eV up, which is the classical barrier to capture without light. Any error in HSE06's gap passes into these energies. Stiff modes rule the phonons' mean energy, so the Huang–Rhys factor is a lower bound. In our tests in GaN, this method's emission peaks were 0.15 to 0.9 eV too low.", "These further numbers aren't settled. States at a charge of +1 and 0 aren't counted, since this method can't put a further, loosely held hole on the same footing as the trapped first one. If they are counted, then by r²SCAN's own states, at +2, +1, 0, −1 and −2, without the trapped one, (+1/0) lies 1.14 eV above the valence-band top, and (0/−1) lies 1.62 eV above the valence-band top.", "These numbers aren't settled, and are only for information. With the Fermi level at the valence-band top, the formation energy came out at 6.57 eV or less at a charge of 0. A bound isn't a run's energy, but that of the next charge with a weakly bound carrier added.", "N₂ is taken as no richer than at 1000 K and 1 bar, and all else is at 0 K. With the Fermi level less than 1.10 eV below the conduction-band bottom its energy is below zero, so it would form until it had pushed the Fermi level back. The supercell's shape and volume were held, and the strain around this Na reaches its images, so the formation energies may be too high or too low.", "Only the nearest neighbours are listed, so longer bonds may be left out. HSE06 often makes so wide a gap too narrow, by a few tenths of an eV or, in the widest, by over 2 eV, so levels may lie further from one edge or both than is given, and one just inside the true gap may be missed. The edges' error also passes into the formation energies of charged states, and of those with a shallow or localised carrier.", "This defect has no settled list of stable charges in HSE06 or DD-RSH-CAM, so the functionals aren't compared on those, or on whether it has donor or acceptor levels. The one level that can be compared is (−1/−2): r²SCAN, HSE06 and DD-RSH-CAM put it 41%, 33% and 40% of the way up their gaps, and differ by 8% of the gap. Levels that aren't settled in r²SCAN, HSE06 or DD-RSH-CAM are left out of this comparison, and the functionals may differ more on those. These results aren't independent: each hybrid starts from r²SCAN's structures and spins and tries no other charge, and r²SCAN takes HSE06's band edges.", "Across a series of dopants on Al's site in this crystal, r²SCAN, HSE06 and DD-RSH-CAM mostly agree on the trend of the levels that all three give as values. Among 11 dopants, 52 pairs of those levels have the same charges and lie at least 5% of the gap apart in some functional, and all three put 49 of these pairs in the same order. That leaves out any level that one of them doesn't settle, on which they may agree less. On whether a dopant can turn positive, negative, both or neither anywhere in the gap, they agree for 10 of the 13 whose stable charges all three give.", "The remaining notes are on the crystal's structure and ground state.", "Only estimates put some other structures of this formula higher, so one may still be lower. They rest partly on a stored DFT result in our DFT code's r²SCAN, and partly on structures that a learned potential relaxed, and DFT didn't."]}, "run_times": {"this_property": ["Our DFT code, r²SCAN single point (4 atoms, 320 k-points): 4 s on 4 vCPUs (AMD EPYC).", "Our DFT code, HSE06 single point (4 atoms, 144 k-points): 3 s on 16 vCPUs (AMD EPYC).", "Our DFT code, r²SCAN single point with band energies (4 atoms, 600 k-points, bands at 4 k-points): 4 s on 4 vCPUs (AMD EPYC).", "Our DFT code, r²SCAN DFPT Γ-point phonons, permittivity and Born charges with their ground state (4 atoms, 320 k-points, further k-points of its own for the field's response): 8 s on 4 vCPUs (Intel Xeon).", "pydefect, finite-size charge corrections, 27 runs: 1 to 3 s each on 4 vCPUs, summing to 55 s.", "Its runs, timed or not, include those on the perfect crystal, and any on an element, but not those behind its hull of competing phases."]}}